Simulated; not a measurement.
{"formula": "Sc7Mg2", "space_group": "P-31m", "property": "a calculation that gave no result", "of": {"calculation": "magnetocrystalline anisotropy", "settings": {"functional": "r2SCAN", "self-consistent": false}}, "method": {"name": "magnetocrystalline anisotropy, for the crystal as relaxed in r²SCAN", "program": "dft"}, "notes": ["The remaining notes are on the crystal's structure and ground state.", "r²SCAN can give a metal moments that are too large, or that the real one lacks, and can choose the wrong order."], "structure": {"cell": {"a": 5.653, "c": 8.027}, "sites": [["Sc", "1a", 0, 0, 0], ["Sc", "6k", 0.3313, 0, 0.338], ["Mg", "2c", "1/3", "2/3", 0]], "relaxed_in": "r²SCAN", "starting_structure": "a calculated one from the Alexandria database"}, "ground_state": {"method": "r²SCAN", "program": "dft", "energy_above_hull_meV_per_atom": 66, "magnetic_order": "ferrimagnetic"}, "notes_on_the_results": {"notes": ["The anisotropy is not settled, since the spins' response to spin–orbit coupling could not be solved."]}, "run_times": {"this_calculation": ["r²SCAN single point with force-theorem magnetic anisotropy, stopped by an error (9 atoms, 245 k-points, spin-polarised): 56 s on 16 vCPUs (Intel Xeon)."]}}